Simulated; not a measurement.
{"formula": "YScSi4CN6", "space_group": "P6_3mc", "property": "dielectric response", "method": {"name": "r²SCAN perturbation theory, at 0 K", "program": "dft", "known_error": "In our tests against measurements, in r²SCAN, electronic permittivities over 5, in transition metals' compounds, were typically 16% too high (12 crystals)."}, "notes": ["The indices and the reflectance, at normal incidence, hold well below the gap and above the vibrations, and the polarisability is by Clausius and Mossotti's relation. A single permittivity is a mean over directions, and the single index and the reflectance follow from the mean electronic permittivity. The principal indices are listed lowest first, and the birefringence is their spread.", "Tensors have x along a and y in the plane of a and b, and a Born tensor is that of the atom at its site's listed position, with a row for each direction of the field. An element's sites are numbered in the structure's order.", "The listed frequencies are harmonic, at Γ and transverse, with each degenerate set given once, and a negative one is imaginary. Stability away from Γ wasn't calculated.", "The remaining notes are on the crystal's structure and ground state.", "The gap in r²SCAN is typically 20 to 30% too narrow, by our tests."], "values": {"static_permittivity": null, "electronic_permittivity": 5.63, "ionic_permittivity": null, "refractive_index": 2.37, "principal_refractive_indices": [2.324, 2.395, 2.395], "birefringence": 0.071, "reflectance_below_the_gap": 0.166, "electronic_polarisability_Å3_per_formula_unit": 21.2, "static_permittivity_tensor": null, "electronic_permittivity_tensor": [[5.74, 0, 0], [0, 5.74, 0], [0, 0, 5.4]], "born_charges_e": [{"site": "Y", "mean": 4.04, "tensor": [[4.38, 0, 0], [0, 4.38, 0], [0, 0, 3.35]]}, {"site": "Sc", "mean": 3.93, "tensor": [[3.68, 0, 0], [0, 3.68, 0], [0, 0, 4.41]]}, {"site": "Si1", "mean": 3.16, "tensor": [[2.94, 0, 0], [0, 2.94, 0], [0, 0, 3.6]]}, {"site": "Si2", "mean": 2.97, "tensor": [[3.07, 0.1, -0.12], [0.1, 3.18, 0.07], [0.04, -0.02, 2.66]]}, {"site": "C", "mean": -2.49, "tensor": [[-2.41, 0, 0], [0, -2.41, 0], [0, 0, -2.65]]}, {"site": "N1", "mean": -3.0, "tensor": [[-3.14, 0.39, 0.1], [0.39, -2.69, -0.06], [0.12, -0.07, -3.17]]}, {"site": "N2", "mean": -2.85, "tensor": [[-3.01, -0.11, -0.29], [-0.11, -3.14, 0.17], [-0.24, 0.14, -2.4]]}], "infrared_active_frequencies_cm-1": [-95, 166, 203, 260, 310, 370, 388, 450, 457, 529, 614, 632, 721, 759, 769, 789, 837, 892, 903, 923, 933], "permittivity_that_each_adds": null, "other_optical_frequencies_cm-1": [-182, -156, -88, 134, 160, 172, 282, 302, 303, 310, 354, 355, 380, 435, 493, 523, 558, 686, 725, 756, 778, 834, 852, 877, 888, 888, 923, 946, 993], "highest_polar_longitudinal_frequency_cm-1": 1009}, "structure": {"cell": {"a": 5.858, "c": 9.842}, "sites": [["Y", "2b", "1/3", "2/3", 0], ["Sc", "2b", "1/3", "2/3", 0.3353], ["Si", "2a", 0, 0, 0.3983], ["Si", "6c", 0.1692, 0.8308, 0.6388], ["C", "2a", 0, 0, 0.2106], ["N", "6c", 0.1587, 0.8413, 0.4619], ["N", "6c", 0.4979, 0.5021, 0.6849]], "relaxed_in": "r²SCAN", "starting_structure": "a calculated one from the Open Quantum Materials Database"}, "ground_state": {"method": "r²SCAN", "program": "dft", "energy_above_hull_meV_per_atom": 36, "magnetic_order": "none"}, "notes_on_the_results": {"notes": ["The static permittivity is too unsure to count as a result. A vibration at Γ is imaginary, at 182i cm⁻¹, so in r²SCAN the crystal would distort, unless zero-point motion or heat holds it. The ions' response holds only at a minimum. Moving the atoms along the vibration at 182i cm⁻¹ would lower the space group to P31c. From the electrons and the real vibrations alone, the static permittivity would be 11.7 in the plane of a and b and 14.0 along c, with a mean of 12.5. That leaves out a polar vibration that came out imaginary or at zero, so a real crystal's value may be far higher for a field along that vibration's dipole.", "The lowest optical vibration's kinetic energy is 93% N, and the highest one's 71% N and 23% Si.", "By site, the lowest vibration's kinetic energy is 89% N1."]}, "run_times": {"this_property": ["r²SCAN DFPT Γ-point phonons, permittivity and Born charges with their ground state (26 atoms, 75 k-points, further k-points of its own for the field's response): 47 s on 16 vCPUs (AMD EPYC)."]}}